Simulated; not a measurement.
{"what": "Modifying a surface, as before an etch: added S, on bare Mo(211)", "coverage": "2 S atoms in the cell, which is 2.1 per nm², or 1/4 for each (1×1) cell of the unreconstructed face", "series": "The coverage changes, through 1, 2, 4, 6, 8, 12 and 16 in the cell.", "method": "Plane-wave PAW DFT in our DFT code, with a smooth cutoff centred on 570 eV, a shifted 3×4 mesh, a dipole correction, and Gaussian smearing of 0.2 eV, extrapolated to zero. Slabs and gases were relaxed in r²SCAN+rVV10. RPBE and rev-vdW-DF2 are single points on the r²SCAN+rVV10 structures and lattice, and of those only rev-vdW-DF2 has dispersion. The cell keeps the untreated lattice, so a modified layer can be strained. Energies have no zero-point, thermal or spin–orbit terms, and none is a barrier. Each slab's energy had a search for lower electronic states, spin-polarised ones included. Each gas is the lowest of a few shapes, in each functional's own lowest spin, which needn't be the measured ground state.", "starting_surface": "Mo₆₄, over 96.8 Å². The slab was cut from the bulk crystal, with 8 atomic layers. The lowest 3 are held at the bulk's places.", "search": "Basin hopping with short anneals, on the learned potentials PET-MAD-XS and PET-MAD-S (1.6), which have no spin, tried 7,183 structures, with the added atoms on the surface, in its bonds and beneath it. The surface's own atoms could move, but none was added or lost. A structure didn't count if a molecule had come off, if two like added atoms had bonded, if one lay among the held atoms, or if it stood over 6 Å above the starting top. DFT calculated 8 of them and relaxed 8, with PET-MAD-S choosing the optimiser's steps. 2 others went uncalculated, for want of time. The lowest in this cell needn't be the real surface's form, nor one that it can reach.", "known_errors": "This kind's check against measurements passed for structures, and missed for energies and levels. In r²SCAN+rVV10, 25 bond lengths of adatoms on metals, Si and Ge were off by a mean 1.3% (0.03 Å), and the commonest site was right in all 30 layers, though for I on Ni(100) the lowest structure was a rebuilt one, and not the measured overlayer. It overbound H, O, Cl and I on metals by a mean 12% of the bond to the free atom (0.41 eV in 14 cases, against a mark of 8%), and by 28% in the four with a halogen. On those 14, rev-vdW-DF2 erred by 12% and RPBE by 5%. They take the lowest calculated coverage, which can be below the measured one. In r²SCAN+rVV10, eight changes of a work function, ionisation energy or electron affinity were off by a mean 38% (0.51 eV, against a mark of 25%), and 11 of 12 measured signs were right. The largest error was 87% (2.6 eV), for O on diamond, where the search found a rebuilt layer that the real surface needn't have. Against nine measured enthalpies of reactions among main-group gases, the bare electronic energies were off by a mean 2% (0.16 eV) in r²SCAN+rVV10, 8% in RPBE, 5% in rev-vdW-DF2 and 2% in HSE06. Against four of tungsten's fluorides, which also lack spin–orbit coupling, r²SCAN+rVV10 overbound by a mean 7% (0.9 eV). Removal energies haven't been checked against measurements, and aren't etch rates. They can jump by several eV between coverages, with how well the hole heals. Of about 1,600 whose remaining atoms another calculation also reached, a fifth were over 10% lower with the rest in its lowest known form. RPBE's removal energies can be far below the others'. In one test each on Si, TiN and HfO₂, relaxing the slabs in RPBE at its own volume raised them by 1, 5 and 19% (up to 0.65 eV), which closed under a fifth of that difference. A second search, twice as hard and from another seed, ended over 0.05 eV a cell above or below the first in 3 of 78 plain overlayers, and in 33 of 76 rebuilt layers. Those 33 differed by a median 3% of the mean reaction energy (0.04 eV), and four by over 10%. On the same structures and one k-point, VASP differed from our DFT code by a mean 0.7% in both 173 reaction energies (0.01 eV) and 100 removal energies (0.03 eV).", "doubts": ["Some of these results are doubtful; see the notes after them."], "lowest_structure_in_r²SCAN+rVV10": "The added atoms lie on the surface, and break none of its back bonds.", "reaction_energies_eV (negative is downhill)": [{"reaction": "1/2 S₂(g) → S(surface)", "mean_from_the_starting_surface": {"r²SCAN+rVV10": -3.8, "RPBE": -3.07, "rev-vdW-DF2": -3.59}, "methods_on_its_sign": "they agree", "mean_from_1_to_2_in_the_cell": {"r²SCAN+rVV10": -3.88, "RPBE": -3.13, "rev-vdW-DF2": -3.64}}, {"reaction": "S(g) → S(surface)", "mean_from_the_starting_surface": {"r²SCAN+rVV10": -6.23, "RPBE": -5.41, "rev-vdW-DF2": -6.05}, "methods_on_its_sign": "they agree"}, {"reaction": "H₂S(g) → S(surface) + H₂(g)", "mean_from_the_starting_surface": {"r²SCAN+rVV10": -2.98, "RPBE": -2.3, "rev-vdW-DF2": -2.82}, "methods_on_its_sign": "they agree"}], "taking_off_an_atom": {"about": "The energy to take one atom of the surface into the gas, alone or with ligands from within 5 Å. PET-MAD-S ranked up to 12 unlike atoms that have enough within that reach, mostly with only their own and the nearest others, and DFT relaxed what the easiest of those left behind. That had no further search, so each value is an upper bound on its reaction's energy in this cell. A lone atom was taken from a modified site. Bonds and moves are net changes, since a like atom can drop into the hole. Only these products were tried.", "from_this_surface": [{"leaves_as": "Mo(g)", "its_unpaired_electrons_in_r²SCAN+rVV10": 6, "energy_eV": {"r²SCAN+rVV10": 6.83, "RPBE": 6.27, "rev-vdW-DF2": 7.54}, "methods_on_the_sign": "they agree", "bonds_cut": {"Mo–Mo": 5, "Mo–S": 1}, "atoms_tried": 3, "largest_move_of_the_rest_Å": 1.09, "doubts": ["Some of these results are doubtful; see the notes after them."], "notes_on_the_results": {"doubts": ["It's magnetic in r²SCAN+rVV10 (1.3 μB over all atoms) but hardly or not at all in RPBE, so that may be r²SCAN's known excess of magnetism."]}}], "from_the_starting_surface": [{"leaves_as": "Mo(g)", "its_unpaired_electrons_in_r²SCAN+rVV10": 6, "energy_eV": {"r²SCAN+rVV10": 7.0, "RPBE": 6.47, "rev-vdW-DF2": 7.65}, "methods_on_the_sign": "they agree", "bonds_cut": {"Mo–Mo": 5}, "atoms_tried": 3, "largest_move_of_the_rest_Å": 0.06, "doubts": ["Some of these results are doubtful; see the notes after them."], "notes_on_the_results": {"doubts": ["It's magnetic in r²SCAN+rVV10 (1.6 μB over all atoms) but hardly or not at all in RPBE, so that may be r²SCAN's known excess of magnetism.", "In r²SCAN+rVV10 the program warned of: unconfirmed state.", "In RPBE the program warned of: unconfirmed state.", "In rev-vdW-DF2 the program warned of: unconfirmed state."]}}]}, "the_modified_layer": {"about": "All in r²SCAN+rVV10, as means over each group. For the surface's own atoms, two numbers are the values before and after the modification. Bonds are judged by distance. A back bond joins two of the starting surface's atoms, other than H and terminal groups, and counts as broken once it's 25% longer or another atom has gone into it. ICOHP (more negative for a stronger covalent bond, and not a bond energy) and the bond order ICOBI come from our DFT code's own, still provisional projection, and compare only between bonds of the same elements. Bader's charges are left out where their basins are in doubt. Löwdin's depend on the projection, and show only trends.", "added_atoms": [{"atoms": "2 S, bonded to 4 Mo", "height_over_those_Å": 1.58, "Bader_charge_e": -0.98, "Löwdin_charge_e": -0.42, "S–Mo": {"length_Å": 2.526, "range_Å": [2.5, 2.58], "ICOHP_eV": -2.41, "ICOBI": 0.38}}], "lowest_and_highest_added_atom_over_the_starting_top_Å": [1.05, 1.05], "mean_distance_to_the_nearest_like_added_atom_Å": {"S": 5.45}, "the_surface's_atoms": [{"atoms": "8 Mo, bonded to 1 S of the added atoms", "rise_Å": 0.01, "Bader_charge_e": [-0.05, 0.15], "change_of_Löwdin_charge_e": 0.09, "back_bonds_an_atom": {"before": 6.0, "kept": 6.0}, "kept_back_bonds": {"to": "Mo", "length_Å": [2.679, 2.689], "ICOHP_eV": [-2.32, -2.21], "ICOBI": [0.636, 0.594]}}], "broken_back_bonds_in_the_cell": 0, "the_cell's_net_and_summed_absolute_moments_μB": {"before": [0.0, 1.5], "after": [0.0, 1.0], "note": "1.0 of that last sum lies on the held atoms at the slab's back, and not in the modified layer."}}, "levels_eV": {"work_function_before_and_after": {"r²SCAN+rVV10": [4.2, 4.32], "RPBE": [3.93, 4.09], "rev-vdW-DF2": [4.35, 4.49]}, "its_change": {"r²SCAN+rVV10": 0.12, "RPBE": 0.16, "rev-vdW-DF2": 0.14}}, "other_structures": {"others_that_r²SCAN+rVV10_relaxed_to_within_0.01_to_0.2_eV_a_cell": 4, "some_with_other_sites_or_bonds (which needn't be the next lowest)": [{"r²SCAN+rVV10_energy_above_this_one_eV_a_cell": 0.19, "added_atoms": "1 S bonded to 3 Mo; 1 S bonded to 4 Mo. Broken bonds of the surface's own: 0."}]}, "structure": {"about": "Relaxed in r²SCAN+rVV10, in Cartesian Å, and without its 32 deepest atoms.", "cell": [[10.891, 0.0, 0.0], [0.0, 8.893, 0.0], [0.0, 0.0, 28.0]], "added": ["S 5.82 2.22 11.84", "S 0.37 2.22 11.84"], "others": ["Mo 9.03 4.50 10.81", "Mo 3.58 4.50 10.81", "Mo 9.03 8.84 10.81", "Mo 3.58 8.84 10.81", "Mo 6.36 0.02 10.80", "Mo 0.91 0.02 10.80", "Mo 0.91 4.43 10.80", "Mo 6.36 4.43 10.80", "Mo 10.01 6.67 9.74", "Mo 4.56 6.67 9.74", "Mo 7.29 2.22 9.72", "Mo 1.85 2.22 9.72", "Mo 7.28 6.67 9.71", "Mo 1.84 6.67 9.71", "Mo 4.47 2.22 9.69", "Mo 9.92 2.22 9.69", "Mo 8.23 4.47 8.43", "Mo 8.23 8.87 8.43", "Mo 2.79 4.47 8.43", "Mo 2.79 8.87 8.43", "Mo 0.07 4.44 8.41", "Mo 0.07 0.00 8.41", "Mo 5.51 4.44 8.41", "Mo 5.51 0.00 8.41", "Mo 6.38 2.22 7.17", "Mo 0.93 2.22 7.17", "Mo 0.94 6.67 7.16", "Mo 6.38 6.67 7.16", "Mo 9.11 6.67 7.15", "Mo 3.67 6.67 7.15", "Mo 9.09 2.22 7.14", "Mo 3.64 2.22 7.14"]}, "notes_on_the_results": {"doubts": ["It's magnetic in r²SCAN+rVV10 (1.0 μB over all atoms) but hardly or not at all in RPBE, so that may be r²SCAN's known excess of magnetism.", "Of the starting surface: It's magnetic in r²SCAN+rVV10 (1.5 μB over all atoms) but hardly or not at all in RPBE, so that may be r²SCAN's known excess of magnetism."]}, "run_times": ["r²SCAN+rVV10 relaxation of the starting surface in our DFT code, with other functionals' single points (64 atoms): 2,673 s on 32 vCPUs (AMD EPYC).", "r²SCAN+rVV10 relaxations of a gas in our DFT code, with other functionals' single points, 5 runs (1 to 3 atoms): 29 to 924 s each on 8 vCPUs (AMD EPYC).", "relaxations with the treatment undone, on the learned potential PET-MAD-S (1.6): 21 s on 32 vCPUs (Intel Xeon).", "r²SCAN+rVV10 relaxations of the surfaces that products leave behind, in our DFT code, with other functionals' single points, 2 runs (63 to 65 atoms): 2,198 to 6,338 s each on 32 vCPUs (AMD EPYC, Intel Xeon).", "basin hopping on the learned potentials PET-MAD-XS and PET-MAD-S (1.6), 2 runs (66 atoms): 517 to 556 s each on 16 vCPUs (Intel Xeon).", "r²SCAN+rVV10 relaxations of a coverage's candidates in our DFT code, with other functionals' single points, 2 runs (66 atoms): 6,164 to 23,510 s each on 32 vCPUs (AMD EPYC, Intel Xeon)."]}